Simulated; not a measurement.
{"formula": "BaVO3", "space_group": "Pm-3m", "property": "band gap", "method": {"name": "HSE06, without phonons or spin–orbit coupling", "program": "dft", "known_error": "In our tests on seven magnetic oxides of Ti or V, HSE06's gap was 0.9 to 2.2 eV wider than the measured one."}, "notes": ["The least direct gap is taken within one spin.", "HSE06 can hold up moments and open a false gap in a compound that is really a metal, as many with one d electron or a mixed valence are.", "The remaining notes are on the crystal's structure and ground state.", "A real form can lie above another if it is made at high pressure or temperature. DFT can also misrank two forms, as r²SCAN puts rutile above anatase, and hcp Co above bcc.", "r²SCAN+U can choose the wrong magnetic order, or give one to a crystal that really has none.", "A U can give moments to a compound with one d electron that really has none, as it does the metal SrVO₃, and VO₂, whose ions really pair."], "caution": "Some of these results are doubtful; see the notes after them.", "values": {"band_gap_eV": 0.14, "gap_type": "indirect", "valence_top_at": "R", "conduction_bottom_at": "Γ", "least_direct_gap_eV": 1.81, "least_direct_gap_at": "Γ", "sizes_of_the_largest_moments_within_atomic_spheres_μB": {"V": 0.83}}, "structure": {"cell": {"a": 3.939}, "sites": [["Ba", "1a", 0, 0, 0], ["V", "1b", 0.5, 0.5, 0.5], ["O", "3c", 0, 0.5, 0.5]], "relaxed_in": "r²SCAN+U (U = 1 eV on V)", "starting_structure": "a calculated one from the Materials Project"}, "ground_state": {"method": "r²SCAN+U", "program": "dft", "energy_above_hull_meV_per_atom": 94, "band_gap_eV": 0.0, "magnetic_order": "ferromagnetic"}, "notes_on_the_results": {"notes": ["Both edges belong to the majority spin.", "HSE06's state is the lower of two that were found with the d or f orbitals filled differently, by 105 meV per atom.", "The remaining notes are on the crystal's structure and ground state.", "Another structure of this formula, one from the Materials Project in space group C2, lies 29 meV per atom below the crystal.", "The lowest calculated mixture of competing phases rests on the fitted energy of V, with which that metal's compounds are usually off by 0.1 eV for each of its atoms, and seldom by over 0.3. Alloys and other metal-rich compounds of V are left out in r²SCAN+U, and one of them might lower the mixture.", "The V ions lie on a symmetry axis and, by a rough count from the net moment, may have their d level partly filled, and no run started from a Jahn–Teller distortion that alternates from ion to ion. So r²SCAN+U could have missed a gap that needs such a distortion, or an order of the orbitals or charges.", "The crystal comes out as a metal with its U, which suits insulators: a U favours moments, and an order of charges or orbitals that would open a gap can be missed."]}, "run_times": {"this_property": ["HSE06 single point, 2 runs (5 atoms, 256 k-points, spin-polarised): 15 to 48 s each on 16 vCPUs (Intel Xeon).", "PBEsol+U single point, 4 runs (5 atoms, 54 k-points, spin-polarised): 2 to 4 s each on 4 vCPUs (AMD EPYC), summing to 10 s.", "PBEsol+U search for the lowest filling of the orbitals (5 atoms, 54 k-points, spin-polarised, light settings): 16 s on 4 vCPUs (AMD EPYC).", "HSE06 single point with band energies (5 atoms, 256 k-points, bands at 9 k-points, spin-polarised): 89 s on 16 vCPUs (Intel Xeon).", "Together these used 42 vCPU-minutes."]}}